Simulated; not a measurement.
{"formula": "Mg3Te2Se", "space_group": "Cc", "property": "point defect", "of": {"defect": "I on Te's site", "site": ["Te", "4a", 0.3874, 0.254, 0.6392]}, "method": {"name": "HSE06 supercell at one k-point, with the atoms held where r²SCAN+rVV10 left them after a search in PBEsol, and corrected for its size", "program": "VASP 6.6.1, with our DFT code for the band gap and the permittivities, and pydefect 0.10.1 for the correction"}, "notes": ["Only the nearest neighbours are listed, so longer bonds may be left out.", "The remaining notes are on the crystal's structure and ground state.", "The gap in r²SCAN+rVV10 is typically 20 to 30% too narrow, by our tests.", "With spin–orbit coupling a gap in r²SCAN+rVV10 is usually too narrow, so it needn't be nearer the real one than the gap without."], "caution": "Some of these results are doubtful; see the notes after them.", "values": {"host_band_gap_eV": 3.2, "stable_charges": [1, 0], "transition_levels": [{"charges": "+1/0", "above_valence_band_eV": 3.15, "below_conduction_band_eV": 0.06, "kind": "shallow donor"}]}, "structure": {"cell": {"a": 7.672, "b": 13.301, "c": 7.658, "beta": 109.33}, "sites": [["Mg", "4a", 0, 0.0735, 0], ["Mg", "4a", 0.0055, 0.239, 0.5225], ["Mg", "4a", 0.0302, 0.416, 0.023], ["Te", "4a", 0.3851, 0.0843, 0.1393], ["Te", "4a", 0.3874, 0.254, 0.6392], ["Se", "4a", 0.3868, 0.4202, 0.1406]], "relaxed_in": "r²SCAN+rVV10", "starting_structure": "a calculated one from the Alexandria database"}, "ground_state": {"method": "r²SCAN+rVV10", "program": "our DFT code", "energy_above_hull_meV_per_atom": 18, "magnetic_order": "none"}, "notes_on_the_results": {"notes": ["Charges from +1 to −1 were calculated, in a supercell of 48 atoms whose images lie 11.7 Å apart. There, at one mean-value k-point, away from Γ, VASP relaxed twelve defect structures with PBEsol, and then, with r²SCAN+rVV10, the best at each charge that the defect held. A relaxation stops, often at its first step in the second functional, once it is predicted to gain under 4 meV more in the first or 8 meV in the second, and that gain is counted. One that runs out of steps may have up to 50 meV left. The size correction (after Kumagai and Oba) uses a static permittivity of 7.1. Of two sites it is on the one that is lowest at a charge of +1, by 0.01 eV in PBEsol. Its other charges were started only there, and on another site its levels may differ.", "VASP then ran HSE06 on four of the defect's structures and on the perfect cell, with the atoms held. Those are the states that were stable in r²SCAN or might become so, and the hybrid hasn't tested any other charge. The valence-band top is the perfect cell's highest level, moved by r²SCAN's step from its k-point to the true top, and the gap of 3.2 eV is HSE06's by our DFT code. These values leave out spin–orbit coupling, which narrows the ground state's gap by 0.19 eV.", "As the Fermi level rises through the gap, the defect's charge goes from +1 to 0. (+1/0) is shallow: no deeper state of its electron was found, and a hydrogen-like model with a calculated band mass of 0.21 free-electron masses binds it by roughly 0.055 eV. No negative state was found to be stable in the gap (though −1 misses by only 0.04 eV).", "Counting from the valence-band top, the study from r²SCAN+rVV10's energies, in the same gap, has (+1/0) shallow, about 0.055 eV from the conduction-band bottom by a hydrogen-like model.", "At a charge of +1, it has 4 Mg at 2.97 Å, where Te had 4 Mg at 2.78 Å.", "A shallow level's depth isn't the hybrid's own, since the model takes its mass and permittivity from the study in r²SCAN. HSE06 often makes so wide a gap too narrow, by a few tenths of an eV or, in the widest, by over 2 eV, so levels may lie further from one edge or both than is given, and one just inside the true gap may be missed."], "on_the_method": {"known_error": "Twenty donors' levels were 0.13 eV from measured ones on average, but the eight deeper than 0.1 eV were 0.3 off and the worst 1.2."}}, "run_times": {"this_property": ["Our DFT code, r²SCAN single point, 2 runs (12 atoms): 9 s (3×3×3 k-mesh) and 24 s (5×5×5 k-mesh) on 4 vCPUs (AMD EPYC).", "Our DFT code, r²SCAN single point with band energies (12 atoms, 3×3×3 k-mesh, bands at 72 k-points): 13 s on 16 vCPUs (AMD EPYC).", "Our DFT code, r²SCAN single point with band energies (12 atoms, 3×3×3 k-mesh, bands at 13 k-points): 17 s on 4 vCPUs (AMD EPYC).", "Our DFT code, HSE06 single point with band energies (12 atoms, 20 k-points, bands at 2 k-points): 1.7 min on 16 vCPUs (AMD EPYC).", "Our DFT code, r²SCAN single point with band energies (12 atoms, 4×4×4 k-mesh, bands at 4 k-points): 24 s on 4 vCPUs (AMD EPYC).", "Our DFT code, r²SCAN DFPT Γ-point phonons, permittivity and Born charges with their ground state (12 atoms, 3×3×3 k-mesh, further k-points of its own for the field's response): 80 s on 16 vCPUs (AMD EPYC).", "pydefect, finite-size charge corrections, 13 runs: 2 to 3 s each on 4 vCPUs (AMD EPYC), summing to 33 s.", "Its runs, timed or not, include those on the perfect crystal, and the semilocal search for the defect's structures."]}}